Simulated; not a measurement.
{"material": "amorphous Ga₉₁In₉ oxide", "family": "amorphous oxide semiconductors", "design": {"base": "Ga", "second": "In", "second_percent": 9, "third": null, "third_percent": 0, "fourth": null, "fourth_percent": 0}, "nominal_atomic_percent": {"Ga": 36.4, "In": 3.6, "O": 60.0}, "method": "One cell of this glass, which learned potentials quenched from the melt and DFT then relaxed. One cell's values scatter about the glass's. Springs kept the hot anions from pairing. So fast a quench leaves more disorder than a real glass has, and the composition may really crystallise or unmix. VASP then calculated the cells in r²SCAN+rVV10 at one k-point, without spin. A cell counts as relaxed if no force is over 0.15 eV/Å. A learned potential proposes how the ions follow a strain or a field, and directions in which it slides are pinned. That can leave one cell's modulus a fifth too high. The moduli are Voigt's averages, an upper bound. Neighbours are counted within 1.32 times the cation's usual distance to its three nearest anions, and their means are over the cations. The mean bond length averages each kind of bond's median. The formation energy is from the elements' crystals and molecules, whose runs had their own cutoff and k-meshes, with no correction. The electrons' responses are plain r²SCAN's. The spectrum is of independent electrons on a finer mesh, with the empty bands raised by HSE06's shift. Tauc's line is fitted where α is 30,000 to 200,000 per cm, and no gap is given where it ends well below the cells' lowest transitions. The index is at 633 nm, from ε∞ in a finite field, with that spectrum's dispersion.", "check_against_measurements": {"summary": "Against measurements on dense films and bulk glasses of oxides and oxynitrides, this method's mean error, and its root-mean-square error in a change, were: density 1% low and 5% (45 cases); Young's modulus 18% low and 21% (29 cases); index 1% high and 3% (34 cases); dielectric constant κ 3% low and 37% (76 cases); Tauc gap 13% low and 23% (31 cases, and 1 with no value). Over amorphous materials of all sorts, they were 1% high and 2% for 50 bond lengths, and 1% high and 13% for 53 coordination numbers. No formation energy or thermal conductivity was compared.", "properties": {"density": {"bar": "met", "least_change_taken_as_resolved": "12%"}, "Young's modulus": {"bar": "missed, with an error in a change of 21% (23% among films), against a bar of 11% and 64% for predicting no change", "least_change_taken_as_resolved": "26%"}, "refractive index": {"bar": "missed, with an error in a change of 4.1% among films, against a bar of 3.5% and 19% for predicting no change", "least_change_taken_as_resolved": "7%"}, "dielectric constant κ": {"bar": "missed, with an error in a change of 37% (45% among films), against a bar of 15% and 90% for predicting no change", "least_change_taken_as_resolved": "57%"}, "mean bond length": {"bar": "missed, with an error in a change of 2.7% among films, against a bar of 2% and 22% for predicting no change", "least_change_taken_as_resolved": "4%"}, "mean coordination number": {"bar": "missed, with an error in a change of 13% (15% among films), against a bar of 10% and 69% for predicting no change", "least_change_taken_as_resolved": "17%"}}}, "atoms_in_the_cell": {"Ga": 36, "In": 4, "O": 60}, "density_g_per_cm3": 5.5, "youngs_modulus_gpa": 128.623, "mean_coordination": 4.75, "mean_bond_length_angstrom": 1.924, "formation_energy_ev_per_atom": -1.984, "static_dielectric_constant": 11.193, "refractive_index": 1.923, "bulk_modulus_gpa": 110.326, "shear_modulus_gpa": 49.255, "electronic_dielectric_constant": 3.58, "hse06_gap_between_levels_at_gamma_ev": 3.212, "failures": [], "structure_from_the_learned_potential": {"cubic_cell_side_angstrom": 10.597, "positions_angstrom": {"Ga": [[9.381, 0.704, 0.993], [0.696, 0.008, 7.064], [9.178, 2.259, 6.322], [4.542, 0.656, 10.116], [4.168, 3.908, 2.674], [9.214, 5.811, 9.074], [10.281, 0.348, 4.032], [5.747, 8.76, 7.87], [8.211, 8.877, 2.575], [5.641, 0.941, 7.12], [5.299, 9.347, 5.111], [6.756, 2.413, 0.862], [2.379, 5.255, 5.382], [5.85, 8.22, 0.062], [3.775, 3.186, 7.782], [1.941, 5.789, 0.893], [1.711, 2.234, 5.682], [6.806, 3.816, 8.287], [9.19, 2.747, 9.642], [4.221, 5.931, 9.105], [2.87, 0.737, 2.304], [0.205, 7.155, 6.812], [2.746, 8.703, 1.299], [4.493, 1.669, 4.537], [1.614, 1.502, 9.762], [1.24, 3.452, 2.951], [9.017, 3.25, 3.087], [5.748, 10.096, 2.214], [7.248, 6.125, 3.499], [7.506, 6.59, 6.547], [1.303, 4.604, 8.531], [6.604, 5.239, 0.75], [0.207, 8.165, 10.291], [6.687, 3.655, 5.153], [4.183, 6.901, 3.243], [9.406, 5.876, 1.662]], "In": [[1.753, 8.753, 4.652], [2.95, 8.978, 8.312], [8.313, 9.862, 9.215], [8.475, 9.49, 5.986]], "O": [[3.515, 2.2, 6.107], [9.059, 7.449, 6.204], [6.541, 8.187, 6.182], [5.346, 6.414, 10.528], [7.654, 5.497, 7.999], [2.433, 5.699, 9.703], [5.621, 0.976, 0.972], [9.803, 9.624, 0.06], [2.435, 4.233, 1.729], [3.731, 5.254, 4.028], [10.023, 7.474, 8.805], [7.792, 4.725, 2.413], [2.977, 2.343, 3.226], [8.21, 2.082, 1.942], [0.316, 6.717, 0.909], [2.017, 8.557, 10.231], [1.366, 3.802, 4.783], [7.011, 8.199, 9.134], [10.319, 4.473, 2.487], [0.015, 1.793, 0.004], [8.514, 3.392, 4.911], [2.238, 3.015, 8.929], [6.799, 5.544, 5.18], [2.763, 7.011, 2.037], [4.373, 0.249, 3.284], [8.138, 1.167, 10.202], [4.321, 7.384, 8.018], [6.696, 9.308, 3.683], [6.138, 2.916, 6.74], [10.29, 9.187, 4.639], [1.352, 6.75, 5.252], [3.89, 8.28, 4.439], [9.625, 10.176, 7.613], [1.365, 8.726, 6.913], [9.325, 10.307, 2.526], [4.766, 9.531, 9.53], [0.339, 2.05, 6.909], [8.698, 7.159, 2.952], [4.444, 9.793, 6.863], [8.452, 2.784, 7.921], [5.416, 3.815, 1.273], [0.067, 5.43, 7.455], [7.109, 9.21, 1.097], [1.908, 0.252, 8.454], [10.222, 4.328, 9.696], [5.803, 0.618, 5.314], [5.0, 4.36, 8.592], [1.873, 9.792, 2.538], [2.76, 4.708, 7.101], [1.419, 0.417, 5.23], [5.801, 6.526, 2.506], [2.909, 0.93, 0.434], [4.763, 1.672, 8.606], [7.335, 3.652, 10.143], [8.261, 6.098, 0.203], [6.977, 10.378, 7.623], [0.053, 1.993, 3.167], [8.87, 0.807, 5.219], [5.476, 3.102, 3.901], [4.566, 8.875, 1.419]]}}, "structure_relaxed_by_dft": {"cubic_cell_side_angstrom": 10.586, "positions_angstrom": {"Ga": [[9.366, 0.708, 0.991], [0.691, 0.014, 7.057], [9.176, 2.271, 6.317], [4.535, 0.644, 10.117], [4.17, 3.902, 2.669], [9.188, 5.822, 9.067], [10.283, 0.343, 4.026], [5.735, 8.756, 7.865], [8.228, 8.863, 2.584], [5.627, 0.943, 7.116], [5.282, 9.347, 5.105], [6.748, 2.411, 0.865], [2.386, 5.258, 5.374], [5.855, 8.201, 0.065], [3.765, 3.179, 7.789], [1.934, 5.78, 0.889], [1.715, 2.237, 5.672], [6.797, 3.809, 8.281], [9.176, 2.754, 9.64], [4.202, 5.929, 9.081], [2.865, 0.724, 2.317], [0.189, 7.149, 6.796], [2.747, 8.694, 1.297], [4.499, 1.665, 4.533], [1.608, 1.501, 9.766], [1.255, 3.451, 2.94], [9.022, 3.243, 3.084], [5.762, 10.08, 2.22], [7.249, 6.115, 3.504], [7.476, 6.59, 6.546], [1.287, 4.604, 8.521], [6.591, 5.238, 0.751], [0.215, 8.162, 10.276], [6.685, 3.65, 5.144], [4.189, 6.897, 3.231], [9.397, 5.865, 1.657]], "In": [[1.75, 8.739, 4.643], [2.941, 8.972, 8.292], [8.312, 9.839, 9.201], [8.445, 9.492, 5.962]], "O": [[3.52, 2.191, 6.113], [9.029, 7.45, 6.194], [6.512, 8.182, 6.167], [5.323, 6.404, 10.514], [7.634, 5.493, 7.995], [2.416, 5.707, 9.683], [5.609, 0.972, 0.992], [9.813, 9.633, 0.05], [2.45, 4.22, 1.711], [3.74, 5.246, 4.023], [10.008, 7.485, 8.783], [7.791, 4.71, 2.411], [2.983, 2.335, 3.237], [8.202, 2.07, 1.945], [0.314, 6.719, 0.907], [2.026, 8.552, 10.211], [1.366, 3.806, 4.776], [7.013, 8.171, 9.118], [10.328, 4.471, 2.472], [0.014, 1.812, 0.024], [8.523, 3.409, 4.909], [2.23, 3.015, 8.934], [6.769, 5.537, 5.181], [2.753, 6.999, 2.04], [4.37, 0.224, 3.3], [8.118, 1.163, 10.184], [4.307, 7.38, 7.986], [6.713, 9.291, 3.693], [6.132, 2.904, 6.731], [10.269, 9.167, 4.639], [1.343, 6.745, 5.234], [3.883, 8.266, 4.441], [9.602, 10.175, 7.59], [1.357, 8.72, 6.901], [9.334, 10.295, 2.522], [4.762, 9.506, 9.528], [0.349, 2.055, 6.913], [8.707, 7.139, 2.955], [4.421, 9.808, 6.855], [8.448, 2.791, 7.914], [5.41, 3.803, 1.266], [0.045, 5.417, 7.435], [7.121, 9.192, 1.096], [1.907, 0.253, 8.451], [10.211, 4.344, 9.703], [5.825, 0.618, 5.306], [4.997, 4.355, 8.587], [1.862, 9.769, 2.553], [2.76, 4.71, 7.099], [1.421, 0.417, 5.214], [5.812, 6.52, 2.487], [2.898, 0.916, 0.448], [4.761, 1.673, 8.615], [7.336, 3.657, 10.137], [8.242, 6.111, 0.202], [6.962, 10.364, 7.627], [0.064, 1.99, 3.156], [8.867, 0.82, 5.207], [5.483, 3.094, 3.884], [4.572, 8.853, 1.433]]}}, "run_times": ["melt and quench on the learned potential PET-MAD-S 1.6 (with VASP's single points, to correct its pressure), 6 runs (100 atoms): 2,172 to 3,222 s each on 16 vCPUs (AMD EPYC, Intel Xeon).", "r²SCAN+rVV10 relaxation in VASP, 6 runs (100 atoms): 636 to 1,522 s each on 16 vCPUs (AMD EPYC, Intel Xeon).", "r²SCAN response to a field in VASP, 4 runs (100 atoms): 1,965 to 2,255 s each on 16 vCPUs (AMD EPYC, Intel Xeon).", "r²SCAN+rVV10 force constants in VASP, 4 runs (100 atoms): 1,498 to 2,536 s each on 16 vCPUs (AMD EPYC).", "r²SCAN+rVV10 elastic constants in VASP, 6 runs (100 atoms): 1,906 to 3,358 s each on 16 vCPUs (AMD EPYC, Intel Xeon).", "HSE06 levels in VASP, 4 runs (100 atoms): 310 to 449 s each on 16 vCPUs (AMD EPYC, Intel Xeon).", "r²SCAN optical spectrum in VASP, 4 runs (100 atoms): 1,404 to 2,207 s each on 16 vCPUs (AMD EPYC, Intel Xeon)."]}